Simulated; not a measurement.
{"formula": "Mg30MnNbO32", "space_group": "P4/mmm", "property": "band gap", "method": {"name": "HSE06, without phonons or spin–orbit coupling", "program": "dft", "known_error": "In our tests on 44 magnetic insulators of 3d metals, HSE06 missed the measured gap, mostly an edge of absorption, by 0.7 eV on average, and was usually too wide."}, "notes": ["Whether the gap is direct is left open, since the calculated cell is nearly 32 copies of a smaller one, whose bands it folds together.", "An atomic sphere holds only a third to three quarters of a 4d or 5d ion's spin.", "The remaining notes are on the crystal's structure and ground state.", "r²SCAN+U can choose the wrong magnetic order, or give one to a crystal that really has none."], "caution": "Some of these results are doubtful; see the notes after them.", "structure": {"cell": {"a": 8.465, "c": 8.464}, "sites": [["Mg", "1a", 0, 0, 0], ["Mg", "1c", 0.5, 0.5, 0], ["Mg", "2e", 0, 0.5, 0.5], ["Mg", "2f", 0, 0.5, 0], ["Mg", "4j", 0.2499, 0.2499, 0], ["Mg", "4k", 0.249, 0.249, 0.5], ["Mg", "8s", 0.2508, 0, 0.2488], ["Mg", "8t", 0.248, 0.5, 0.2479], ["Mn", "1b", 0, 0, 0.5], ["Nb", "1d", 0.5, 0.5, 0.5], ["O", "2g", 0, 0, 0.243], ["O", "2h", 0.5, 0.5, 0.2375], ["O", "4i", 0, 0.5, 0.2475], ["O", "4l", 0.2504, 0, 0], ["O", "4m", 0.2551, 0, 0.5], ["O", "4n", 0.2486, 0.5, 0], ["O", "4o", 0.2381, 0.5, 0.5], ["O", "8r", 0.25, 0.25, 0.2503]], "relaxed_in": "r²SCAN+U (U = 1.7 eV on Mn)", "starting_structure": "a calculated one from the Materials Project"}, "values": {"band_gap_eV": 2.11, "gap_type": null, "least_direct_gap_eV": null, "sizes_of_the_largest_moments_within_atomic_spheres_μB": {"Mn": 4.21, "Nb": 1.44}}, "ground_state": {"method": "r²SCAN+U", "program": "dft", "energy_above_hull_meV_per_atom": 56, "band_gap_eV": 1.4, "magnetic_order": "ferrimagnetic", "kind_of_order_is_decided_in_this_method": false}, "notes_on_the_results": {"notes": ["HSE06 can hold up moments and open a false gap in a compound of a 4d or 5d metal that is really a metal, as many ruthenates and molybdates are.", "The remaining notes are on the crystal's structure and ground state.", "The lowest calculated mixture of competing phases rests on the fitted energy of Mn, with which that metal's compounds are usually off by 0.1 eV for each of its atoms, and seldom by over 0.3. Alloys and other metal-rich compounds of Mn are left out in r²SCAN+U, and one of them might lower the mixture.", "The magnetic order is undecided, since the lowest states are too close to rank with confidence."]}, "run_times": {"this_property": ["HSE06 single point with band energies (64 atoms, 8 k-points, bands at 2 k-points, spin-polarised): 49 s on 32 vCPUs (AMD EPYC)."]}}